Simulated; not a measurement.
{"formula": "Cs3Hg2Br7", "space_group": "Cmmm", "property": "Bader charges", "method": {"name": "r²SCAN+rVV10, with Bader's analysis of the density", "program": "our DFT code", "known_error": "In our tests on over 100 crystals, our DFT code's and VASP's mean charges of an element differed by 0.01 e in the median, and by about 0.3 e at most, in perchlorates, where our DFT code's match a calculation with all the electrons."}, "notes": ["Sites are numbered by element in the order of the structure's list, and are given only where an element's atoms differ by 0.05 e or more.", "A Bader charge is not an oxidation state: in a salt it's usually smaller, and in an alloy it also counts how the atoms share the space.", "Our own script averages the atoms' charges, and gives any maximum of the density on a bond between two like atoms of a non-metal or metalloid to those atoms.", "The values leave out spin–orbit coupling."], "caution": "The crystal's structure or ground state is in some doubt; see the notes after the results.", "structure": {"cell": {"a": 5.668, "b": 27.135, "c": 5.505}, "sites": [["Cs", "2a", 0, 0, 0], ["Cs", "4i", 0, 0.186, 0], ["Hg", "4j", 0, 0.3962, 0.5], ["Br", "2c", 0.5, 0, 0.5], ["Br", "4i", 0, 0.402, 0], ["Br", "4j", 0, 0.0971, 0.5], ["Br", "4j", 0, 0.2966, 0.5]], "relaxed_in": "r²SCAN+rVV10", "starting_structure": "a calculated one from the Alexandria database"}, "values": {"mean_charges_e": {"Cs": 0.86, "Hg": 0.75, "Br": -0.58}, "charges_of_unlike_sites_e": {"Br1": -0.55, "Br2": -0.56, "Br3": -0.59, "Br4": -0.61}, "mean_basin_volumes_Å3": {"Cs": 40.0, "Hg": 20.5, "Br": 37.5}}, "ground_state": {"method": "r²SCAN+rVV10", "program": "our DFT code", "energy_above_hull_meV_per_atom": 14, "magnetic_order": "none"}, "notes_on_the_results": {"notes": ["The remaining notes are on the crystal's structure and ground state.", "In r²SCAN+rVV10, a gap as narrow as this crystal's is often half the real one, or less."]}, "run_times": {"this_property": ["Our DFT code, r²SCAN+rVV10 single point with Bader charges (12 atoms, 100 k-points): 54 s on 4 vCPUs (Intel Xeon)."]}}